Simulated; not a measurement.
{"formula": "PdAgZn5", "space_group": "Imma", "property": "orbital make-up of the electronic states", "method": {"name": "r²SCAN, with Löwdin's projections of the states", "program": "our DFT code", "known_error": "In our tests on 61 crystals, our DFT code and VASP agreed within 0.05 eV on a centre and 1 point on a share nine times in ten, but another choice of orbitals often changes a share by 10 to 60% of itself, and typically moves a centre by 0.1 eV, or by 0.3 for an early metal's d and 0.7 for a metal's p."}, "notes": ["Our DFT code projects the states on free atoms' orbitals, made orthogonal by Löwdin's method, and our own script averages over energy, so counts and shares are approximate.", "A shell's centre is the mean energy of the middle 80% of its filled states, over all its element's atoms, and its marks are the means around their 10% and 90% points. Its count includes its share of the bonds, so a formally empty shell has one too.", "In our tests against measurement (in arXiv:1505.05245 and arXiv:2007.11150), r²SCAN put the d states of Zn and Cd 1.6 to 3.2 eV too high.", "Energies are from the Fermi level, and states are counted down to −12 eV, or −17 for Zn 3d. A shell may have gaps between its marks, so its centre is a mean and needn't be a level. Weight in a distant band can pull a mark far out, and the centre too.", "Densities of states are of both spins, and are converged to about 5%, except beside narrow peaks and in dips. Those at the Fermi level are averaged over about 0.1 eV, so beside a steep edge they take in its tail."], "caution": "Some of these results are doubtful; see the notes after them.", "values": {"filled_shells": {"Pd 4d": {"electrons_per_atom": 9.6, "centre_eV": -3.48, "lower_mark_eV": -5.7, "upper_mark_eV": -2.2}, "Ag 4d": {"electrons_per_atom": 9.9, "centre_eV": -5.15, "lower_mark_eV": -6.4, "upper_mark_eV": -3.9}, "Zn 3d": {"electrons_per_atom": 10.0, "centre_eV": -7.61, "lower_mark_eV": -8.2, "upper_mark_eV": -7.0}}, "states_at_the_fermi_level_per_eV_per_atom": 0.28, "mean_states_per_eV_per_atom_in_ranges_from_the_fermi_level": {"−1.5 to 0 eV": 0.29, "−0.3 to 0 eV": 0.27, "0 to 0.3 eV": 0.27, "0 to 1.5 eV": 0.23}, "shares_at_the_fermi_level_percent": {"Pd 4d": 7, "Ag 4d": 2, "Zn 3d": 1, "the rest": 90}, "states_at_the_fermi_level_per_eV_per_atom_of_its_element": {"Pd 4d": 0.14, "Ag 4d": 0.036, "Zn 3d": 0.005}}, "structure": {"cell": {"a": 7.951, "b": 8.018, "c": 6.795}, "sites": [["Pd", "4a", 0, 0, 0], ["Ag", "4e", 0, 0.25, 0.3136], ["Zn", "4e", 0, 0.25, 0.7048], ["Zn", "8g", 0.25, 0.0017, 0.25], ["Zn", "8i", 0.2124, 0.25, 0.9944]], "relaxed_in": "r²SCAN", "starting_structure": "a calculated one from the Alexandria database"}, "ground_state": {"method": "r²SCAN", "program": "our DFT code", "energy_above_hull_meV_per_atom": 58, "magnetic_order": "none"}, "notes_on_the_results": {"notes": ["Within 1.5 eV of the Fermi level the density of states, per eV and atom and averaged over about 0.1 eV, is highest (0.33) at −0.45 eV. Within 1.5 eV of the Fermi level it is lowest (0.19) at the upper end of that range.", "The rest of the states lies in shells that aren't named, such as most elements' outer s, or in no orbital, as between the atoms. At the Fermi level it is so large that the named shells are a poor description. Most metals' empty p shells aren't projected on, so their neighbours' counts and shares take in part of that weight."]}, "run_times": {"this_property": ["Our DFT code, r²SCAN single point with density of states (14 atoms, 7×7×7 k-mesh, 13×13×13 k-mesh for the density of states): 99 s on 16 vCPUs (Intel Xeon)."]}}